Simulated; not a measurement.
{"formula": "ZrP2O7", "space_group": "Pa-3", "property": "lattice thermal conductivity", "of": {"temperature_K": 300}, "method": {"name": "harmonic phonons by finite displacements in r²SCAN", "program": "Our DFT code for the forces and phonopy 4.13 for the interpolation, with our own scripts for the force constants and sums", "known_error": "In our tests of r²SCAN, 11 of 136 crystals with a measured structure had an imaginary mode, and in 7 crystals whose lowest mode was at 20i to 73i cm⁻¹, VASP's lay within 9 cm⁻¹ of it."}, "notes": ["The remaining notes are on the crystal's structure and ground state.", "A real form can lie above another if it is made at high pressure or temperature. DFT can also misrank two forms, as r²SCAN puts rutile above anatase, and hcp Co above bcc.", "The gap in r²SCAN is typically 20 to 30% too narrow, by our tests."], "caution": "Some of these results are doubtful; see the notes after them.", "values": {"conductivity_W_per_m_K": null}, "structure": {"cell": {"a": 8.469}, "sites": [["Zr", "4a", 0, 0, 0], ["P", "8c", 0.3928, 0.3928, 0.3928], ["O", "4b", 0.5, 0.5, 0.5], ["O", "24d", 0.0572, 0.7241, 0.4217]], "relaxed_in": "r²SCAN", "starting_structure": "a calculated one from the Materials Project"}, "ground_state": {"method": "r²SCAN", "program": "our DFT code", "energy_above_hull_meV_per_atom": 18, "magnetic_order": "none"}, "notes_on_the_results": {"notes": ["No conductivity was calculated, since the Boltzmann equation needs every phonon to be real.", "There are imaginary modes at 4 of the 4 wavevectors that were calculated. The lowest calculated mode is 83i cm⁻¹ at R. It has 95% of its kinetic energy on O. O moves furthest. So the crystal would distort at 0 K, unless zero-point motion prevents it. Heat can make such a structure stable, which harmonic phonons can't show.", "The remaining notes are on the crystal's structure and ground state.", "The crystal lies 18 meV per atom above another structure of this formula, one built by analogy with a form of HfP₂O₇, in space group P2_1/c."]}, "run_times": {"this_property": ["Our DFT code, r²SCAN single point (40 atoms, 16 k-points): 33 s on 4 vCPUs (AMD EPYC).", "Our DFT code, r²SCAN single point, 47 runs: from 12 s (40 atoms, 16 k-points) to 36 s (80 atoms, 8 k-points) on 16 vCPUs (AMD EPYC), summing to 16 min.", "Our DFT code, r²SCAN DFPT permittivity and Born charges with their ground state (40 atoms, 3×3×3 k-mesh, further k-points of its own for the field's response): 24 s on 16 vCPUs (AMD EPYC).", "phonopy, phonon spectrum and thermal properties from given force constants (40 atoms): 11 s on 4 vCPUs (Intel Xeon).", "phonopy, phonon density of states from given force constants (40 atoms): 2 s on 4 vCPUs (Intel Xeon).", "Together these used 4.4 vCPU-hours."]}}